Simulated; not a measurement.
{"formula": "BiVO4", "space_group": "Pbcn", "property": "point defect", "of": {"defect": "Si on V's site"}, "method": {"name": "HSE06 supercell at one k-point, with the atoms held where r²SCAN left them after a search in PBEsol, and corrected for its size", "program": "VASP 6.6.1, with our DFT code for the band gap and the permittivities, and pydefect 0.10.1 for the correction", "known_error": "Only two deep acceptors' levels were checked, which were 0.06 and 0.13 eV deeper than measured; it binds localised holes less deeply than our study in r²SCAN, by up to 2 eV in the widest gaps."}, "notes": ["Only the nearest neighbours are listed, so longer bonds may be left out.", "In such a compound of Bi and V, HSE06's gap may be too wide as well as too narrow, and the levels' depths err with it.", "The remaining notes are on the crystal's structure and ground state.", "A real form can lie above another if it is made at high pressure or temperature. DFT can also misrank two forms, as r²SCAN puts rutile above anatase, and hcp Co above bcc.", "With spin–orbit coupling a gap in r²SCAN is usually too narrow, so it needn't be nearer the real one than the gap without."], "caution": "Some of these results are doubtful; see the notes after them.", "structure": {"cell": {"a": 5.023, "b": 11.979, "c": 5.307}, "sites": [["Bi", "4c", 0, 0.1148, 0.25], ["V", "4c", 0, 0.3935, 0.25], ["O", "8d", 0.1467, 0.3076, 0.0436], ["O", "8d", 0.2442, 0.0343, 0.9154]], "relaxed_in": "r²SCAN", "starting_structure": "a measured one from the Crystallography Open Database"}, "values": {"host_band_gap_eV": 3.73, "stable_charges": null, "transition_levels": [{"charges": "+2/-1", "above_valence_band_eV": null, "below_conduction_band_eV": null}]}, "ground_state": {"method": "r²SCAN", "program": "our DFT code", "energy_above_hull_meV_per_atom": 8, "magnetic_order": "none"}, "notes_on_the_results": {"notes": ["Charges from +3 to −1 were calculated, in a supercell of 96 atoms whose images lie 10.6 Å apart. There, at one mean-value k-point, away from Γ, VASP relaxed 15 defect structures with PBEsol, and then, with r²SCAN, the best at each charge that the defect held. A relaxation stops, often at its first step in the second functional, once it is predicted to gain under 4 meV more in the first or 8 meV in the second, and that gain is counted. One that runs out of steps may have up to 50 meV left. The size correction (after Kumagai and Oba) uses a static permittivity taken as 34 to 189 by axis. In our DFT code's perturbation theory with r²SCAN a polar vibration is too near zero in frequency to fix the permittivity, and that vibration is taken as real and very soft.", "VASP then ran HSE06 on four of the defect's structures and on the perfect cell, with the atoms held. Those are the states that were stable in r²SCAN or might become so, and the hybrid hasn't tested any other charge. The valence-band top is the perfect cell's highest level, moved by r²SCAN's step from its k-point to the true top, and the gap of 3.7 eV is HSE06's by our DFT code. These values leave out spin–orbit coupling, which narrows the ground state's gap by 0.16 eV.", "The study in r²SCAN has these doubts. The closed shell at a charge of +1 came out unstable beside a stable open one, from whose structure it wasn't started. So a lower form or spin of it may have been missed, and its energy and levels aren't settled. By this method a hole also traps itself in the perfect crystal, by 0.15 eV, so no more than the rest of its depth binds it to the defect. The hybrid ran only on its structures, so a level beside a charge of +1 isn't settled here either.", "As the Fermi level rises through the gap, the defect's charge seems to go from +2 to −1. (+2/−1) isn't settled, and came out 0.72 eV above the valence-band top and 3.01 eV below the conduction-band bottom. It takes more than one electron at once (negative U), and there the charge +1 lies 0.22 eV higher and 0 lies 0.41 eV higher.", "Counting from the valence-band top, the study from r²SCAN's energies, in the same gap, has (+2/0) at 0.56 eV; (0/−1) at 0.56 eV. That study's energy at a charge of 0 isn't plain r²SCAN's, whose self-interaction tends to spread a carrier. The trapped hole's energy is taken from its orbital, as calculated in the same structure without that carrier. Not all of that study's levels are settled.", "At a charge of −1, it has 4 O at 1.65 Å, where V had 4 O at 1.67 to 1.78 Å. At a charge of +2, with one unpaired electron and 94% of the atoms' spin on two O, it has 5 O at 1.61 to 1.91 Å, where V had 4 O at 1.67 to 1.78 Å, and lies 0.8 Å off the site, and one O atom has moved 0.9 Å towards the defect's site, and two O have formed a bond of 1.38 Å.", "At a charge of 0, HSE06 leaves a force of 1.1 eV/Å, net of any in the perfect cell, on an atom of a localised state that misses being stable by 0.41 eV, so that state might gain up to some tenths of an eV by relaxing. With self-interaction taken out, the study in r²SCAN traps a hole 0.56 eV from the valence-band top, at a charge of 0. Methods can differ by half an eV or more on such a carrier, even on one structure.", "The remaining notes are on the crystal's structure and ground state.", "The crystal lies 8 meV per atom above another structure of this formula, one from the Materials Project in space group I4_1/a.", "Without spin–orbit coupling, a wide gap in r²SCAN of an oxide of Bi is typically within about 10% of the measured edge of absorption."]}, "run_times": {"this_property": ["Our DFT code, r²SCAN single point (24 atoms, 32 k-points): 13 s on 4 vCPUs (Intel Xeon 6975P-C).", "Our DFT code, HSE06 single point with band energies (24 atoms, 36 k-points, bands at 6 k-points): 3.5 min on 16 vCPUs (AMD EPYC).", "Our DFT code, r²SCAN single point with band energies (24 atoms, 64 k-points, bands at 4 k-points): 14 s on 4 vCPUs (AMD EPYC 9R45).", "Our DFT code, r²SCAN DFPT Γ-point phonons, permittivity and Born charges with their ground state (24 atoms, 48 k-points, further k-points of its own for the field's response): 6.5 min on 16 vCPUs (Intel Xeon).", "Our DFT code, r²SCAN DFPT Γ-point phonons with their ground state (24 atoms, 192 k-points): 4.4 min on 16 vCPUs (Intel Xeon).", "pydefect, finite-size charge corrections, 28 runs: 2 to 4 s each on 4 vCPUs, summing to 72 s.", "Its runs, timed or not, include those on the perfect crystal, and the semilocal search for the defect's structures."]}}